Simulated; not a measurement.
{"formula": "NbMnFe4", "space_group": "F-43m", "property": "Bader charges", "method": {"name": "r²SCAN, with Bader's analysis of the density", "program": "our DFT code", "known_error": "In our tests on over 100 crystals, our DFT code's and VASP's mean charges of an element differed by 0.01 e in the median, and by about 0.3 e at most, in perchlorates, where our DFT code's match a calculation with all the electrons."}, "notes": ["A Bader charge is not an oxidation state: in a salt it's usually smaller, and in an alloy it also counts how the atoms share the space.", "Our own script averages the atoms' charges, and gives any maximum of the density on a bond between two like atoms of a non-metal or metalloid to those atoms.", "Electrons between the atoms, as in an electride, count as an atom's unless the density has a maximum there.", "The remaining notes are on the crystal's structure and ground state.", "r²SCAN can give a metal moments that are too large, or that the real one lacks, and can choose the wrong order."], "structure": {"cell": {"a": 6.809}, "sites": [["Nb", "4a", 0, 0, 0], ["Mn", "4c", 0.25, 0.25, 0.25], ["Fe", "16e", 0.6243, 0.6243, 0.6243]], "relaxed_in": "r²SCAN", "starting_structure": "a calculated one from the Alexandria database"}, "values": {"mean_charges_e": {"Nb": 0.99, "Mn": 0.38, "Fe": -0.34}, "mean_basin_volumes_Å3": {"Nb": 14.8, "Mn": 12.8, "Fe": 12.8}}, "ground_state": {"method": "r²SCAN", "program": "our DFT code", "energy_above_hull_meV_per_atom": 0, "magnetic_order": "ferrimagnetic"}, "run_times": {"this_property": ["Our DFT code, r²SCAN single point with Bader charges (6 atoms, 10×10×10 k-mesh, spin-polarised): 47 s on 4 vCPUs (AMD EPYC)."]}}